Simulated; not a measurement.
{"formula": "CsPbBr3", "space_group": "Pm-3m", "property": "refractive index and optical absorption", "method": {"name": "r²SCAN+rVV10 by independent particles, moved to HSE06's gap, without excitons, local fields, phonons or spin–orbit coupling", "program": "dft", "known_error": "In our tests on 54 crystals with direct gaps over 1.2 eV, it missed the refractive index measured below the gap by 3% on average, while Abbe numbers were about a quarter too high, and absorption near the edge was often only half the measured."}, "notes": ["The onsets share the error of HSE06's gap. In our tests on 56 compounds of Tl, Pb or Bi, HSE06 without spin–orbit coupling missed the measured gap by 0.5 eV on average, and was usually too wide.", "If this is a halide perovskite, its gap with the coupling is far too narrow: in our tests by 0.5 eV with germanium, and in static cubic cells by 1.1 to 2.1 with tin and 1.5 with lead.", "The remaining notes are on the crystal's structure and ground state.", "A real form can lie above another if it is made at high pressure or temperature. DFT can also misrank two forms, as r²SCAN puts rutile above anatase, and hcp Co above bcc.", "Without spin–orbit coupling, the gap in r²SCAN+rVV10 of a compound of Pb, Bi or Po can be far wider than the real one, as it is in PbTe and Bi₂Te₃.", "With spin–orbit coupling a gap in r²SCAN+rVV10 is usually too narrow, so it needn't be nearer the real one than the gap without."], "caution": "Some of these results are doubtful; see the notes after them.", "structure": {"cell": {"a": 5.882}, "sites": [["Cs", "1a", 0, 0, 0], ["Pb", "1b", 0.5, 0.5, 0.5], ["Br", "3c", 0, 0.5, 0.5]], "relaxed_in": "r²SCAN+rVV10", "starting_structure": "a calculated one from the Materials Project"}, "values": {"refractive_index_at_long_wavelengths": 2.08, "electronic_permittivity": 4.34, "refractive_index_at_589_nm": 2.35, "abbe_number": null, "onset_of_direct_absorption_at_1_per_μm_eV": 2.16, "onset_above_band_gap_eV": 0.03, "onset_of_direct_absorption_at_10_per_μm_eV": 3.01, "direct_absorption_at_589_nm_per_μm": 0, "efficiency_of_an_ideal_solar_cell_0.5_μm_thick_by_direct_absorption_percent": 18.7}, "ground_state": {"method": "r²SCAN+rVV10", "program": "dft", "energy_above_hull_meV_per_atom": 36, "magnetic_order": "none"}, "notes_on_the_results": {"notes": ["Every transition is moved up by 0.24 eV, which makes the least direct gap 2.13 eV, as in HSE06. That is also its band gap.", "The transition across r²SCAN+rVV10's least direct gap, at R, is allowed: its Kane energy 2|p|²/m is 10.62 eV, as a mean over polarisations. That is summed over the 3 transitions within about 0.03 eV of the lowest.", "Up to 9 eV, the mean ε₂, smoothed by 0.1 eV, has peaks of 4.6 at 4.6 eV and 4.1 at 8.0 eV.", "The index rises by 0.1683 from 656 to 486 nm, for an Abbe number of 8.0, which doesn't count, since the crystal absorbs at or near those wavelengths.", "Sunlight (AM1.5G) offers 11.9 mA/cm² above the band gap of 2.13 eV, of which a film 500 nm thick on a mirror, with no reflection at its front, absorbs 11.1. With only the radiative loss of a perfect absorber with that gap, a film's efficiency would be 18.7%.", "Spin–orbit coupling, which is left out, narrows the least direct gap by 1.31 eV, and may move the onsets by as much. The absorption at 589 nm could then be much stronger. A solar cell's efficiency could be far from this one.", "The remaining notes are on the crystal's structure and ground state.", "The crystal lies 36 meV per atom above another structure of this formula, one from the Materials Project in space group Pnma."]}, "run_times": {"this_property": ["HSE06 single point (5 atoms, 54 k-points): 7 s on 16 vCPUs (AMD EPYC).", "r²SCAN+rVV10 single point with independent-particle optics (5 atoms, 5×5×5 k-mesh, 57 bands, k·p interpolation between the k-points): 17 s on 4 vCPUs (AMD EPYC).", "r²SCAN+rVV10 single point with independent-particle optics (5 atoms, 5×5×5 k-mesh, 1 k-point for the optics, 12 empty bands): 9 s on 4 vCPUs (AMD EPYC).", "Together these used 3.6 vCPU-minutes."]}}